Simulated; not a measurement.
{"formula": "ZrPd8Zn2", "space_group": "C2/m", "property": "Bader charges", "method": {"name": "r²SCAN, with Bader's analysis of the density", "program": "our DFT code", "known_error": "In our tests on over 100 crystals, our DFT code's and VASP's mean charges of an element differed by 0.01 e in the median, and by about 0.3 e at most, in perchlorates, where our DFT code's match a calculation with all the electrons."}, "notes": ["Sites are numbered by element in the order of the structure's list, and are given only where an element's atoms differ by 0.05 e or more.", "A Bader charge is not an oxidation state: in a salt it's usually smaller, and in an alloy it also counts how the atoms share the space.", "Our own script averages the atoms' charges, and gives any maximum of the density on a bond between two like atoms of a non-metal or metalloid to those atoms.", "Electrons between the atoms, as in an electride, count as an atom's unless the density has a maximum there."], "structure": {"cell": {"a": 13.889, "b": 4.033, "c": 6.242, "beta": 108.04}, "sites": [["Zr", "2a", 0, 0, 0], ["Pd", "4i", 0.1002, 0, 0.4645], ["Pd", "4i", 0.1817, 0, 0.9251], ["Pd", "4i", 0.3558, 0, 0.7988], ["Pd", "4i", 0.4563, 0, 0.2728], ["Zn", "4i", 0.2777, 0, 0.352]], "relaxed_in": "r²SCAN", "starting_structure": "a calculated one from the Alexandria database"}, "values": {"mean_charges_e": {"Zr": 1.83, "Pd": -0.36, "Zn": 0.51}, "charges_of_unlike_sites_e": {"Pd1": -0.34, "Pd2": -0.32, "Pd3": -0.41, "Pd4": -0.35}, "mean_basin_volumes_Å3": {"Zr": 12.3, "Pd": 16.4, "Zn": 11.5}}, "ground_state": {"method": "r²SCAN", "program": "our DFT code", "energy_above_hull_meV_per_atom": 58, "magnetic_order": "none"}, "run_times": {"this_property": ["Our DFT code, r²SCAN single point with Bader charges (11 atoms, 576 k-points): 14 s on 16 vCPUs (AMD EPYC)."]}}